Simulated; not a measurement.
{"formula": "Ba3FeGe5O14", "space_group": "C2", "property": "band gap and magnetic moments under pressure", "method": {"name": "r²SCAN+U (U = 2.5 eV on Fe), from cells of slightly less and more volume with the shape and atoms relaxed, at 0 K", "program": "dft", "known_error": "In our tests of r²SCAN on nine mostly stiff crystals without moments, the gap's dE/d ln V was on average 1.0 eV from the measured one and its dE/dP 7 meV per GPa, though a soft crystal's error per GPa can be many times that, and those tests say nothing of a magnet's slopes."}, "notes": ["The remaining notes are on the crystal's structure and ground state.", "The crystal's structure is within 0.1 Å of space group P321.", "In our tests on oxides, the gap in r²SCAN with a U missed measured ones by 0.5 eV on average, and was about as often too wide as too narrow.", "r²SCAN+U can choose the wrong magnetic order, or give one to a crystal that really has none.", "With a U, an order of the d orbitals can distort a crystal far more than it really does."], "caution": "Some of these results are doubtful; see the notes after them.", "structure": {"cell": {"a": 14.753, "b": 8.487, "c": 5.372, "beta": 90.23}, "sites": [["Ba", "2a", 0, 0, 0], ["Ba", "4c", 0.2061, 0.3806, 0.9998], ["Fe", "2a", 0, 0.5851, 0], ["Ge", "2b", 0, 0.3392, 0.5], ["Ge", "4c", 0.1251, 0.7109, 0.4986], ["Ge", "4c", 0.1664, 0.0871, 0.5052], ["O", "4c", 0.0558, 0.7566, 0.2519], ["O", "4c", 0.0578, 0.4178, 0.2527], ["O", "4c", 0.0797, 0.2006, 0.6489], ["O", "4c", 0.1141, 0.5817, 0.7412], ["O", "4c", 0.153, 0.8996, 0.6492], ["O", "4c", 0.1665, 0.0866, 0.1884], ["O", "4c", 0.2336, 0.661, 0.3494]], "relaxed_in": "r²SCAN+U (U = 2.5 eV on Fe)", "starting_structure": "a calculated one from the Materials Project"}, "values": {"gap_slope_with_pressure_meV_per_GPa": -8.8, "gap_slope_with_log_volume_eV": 0.75, "least_direct_gap_slope_with_log_volume_eV": 0.96, "log_moment_slope_with_log_volume": 0.0, "hydrostatic_bulk_modulus_GPa": 84.9}, "ground_state": {"method": "r²SCAN+U", "program": "dft", "energy_above_hull_meV_per_atom": 11, "band_gap_eV": 1.4, "magnetic_order": "ferromagnetic", "kind_of_order_is_decided_in_this_method": false}, "notes_on_the_results": {"notes": ["With 2% less and more volume (steps of 0.02 in ln V), and the shape and atoms relaxed, in the same magnetic order, the pressure changes by +1.77 and −1.62 GPa, which is a bulk modulus of 84.9 GPa. Each 1% of volume changes a by 0.39%, b by 0.39% and c by 0.22%, and the angles too.", "The r²SCAN+U gap changes by −15 meV when squeezed and by +15 meV when stretched, so dE/d ln V is 0.75 eV and dE/dP is −8.8 meV per GPa.", "The least direct gap changes by −16 meV when squeezed and by +22 meV when stretched, so its dE/d ln V is 0.96 eV and its dE/dP is −11.3 meV per GPa.", "The integral of the spin density's size, which is 0.18 μB per atom, changes by 0.00% when squeezed and by 0.00% when stretched, so d ln m/d ln V is 0.00. The net moment doesn't change.", "Its elastic constants didn't settle whether the structure is mechanically stable, and these results are for it with its symmetry kept.", "A slope of under 1 eV in the volume is within the method's error, so even its sign is unsure.", "The remaining notes are on the crystal's structure and ground state.", "The crystal's relaxation began in space group P321 with 23 atoms in the primitive cell, and didn't keep that symmetry.", "The magnetic order is undecided, since the lowest states are too close to rank with confidence.", "The gap depends on the order: in r²SCAN+U and on the same k-points, another state, with opposed spins and no net moment, has a gap that is 0.07 eV wider."]}, "run_times": {"this_property": ["r²SCAN+U relaxation in a fixed cell, 7 runs (23 atoms, 120 k-points, spin-polarised): from 49 s (1 step) to 2.5 min (6 steps) on 16 vCPUs (AMD EPYC), summing to 12 min.", "r²SCAN+U single point with band energies, 3 runs (23 atoms, 120 k-points, bands at 37 k-points, spin-polarised): 53 to 59 s each on 16 vCPUs (AMD EPYC), summing to 2.8 min.", "Together these used 4.1 vCPU-hours."]}}